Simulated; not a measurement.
{"formula": "Cr2Pd6Cu", "space_group": "Fmmm", "property": "electric field gradients and quadrupole couplings", "method": {"name": "r²SCAN", "program": "our DFT code", "known_error": "In our tests on 74 crystals, none a known magnet or with a U, 83 quadrupole couplings lay typically 10% from the measured ones, but small ones can be far off, and in four salts with nearly degenerate d orbitals Fe's Mössbauer splittings were mostly 1.6 to 3 times too large."}, "notes": ["The gradients are for atoms at rest. Vzz is the tensor's principal value of largest size. A coupling is the size of eQVzz/h, for the isotope's tabulated quadrupole moment Q (Stone, IAEA, INDC(NDS)-0833, 2021). A site's number counts its element's sites in the structure's order.", "The gradients are those of the magnetic state, whose order, uneven filling of the orbitals or slight distortion can give a site a gradient or an asymmetry that the structure's symmetry forbids. Where it makes a site's atoms differ, the largest is given. An NQR line leaves out the hyperfine field of that order, which would split it.", "The remaining notes are on the crystal's structure and ground state.", "r²SCAN puts the magnetic metals Cr, Fe and Co too low in energy beside many of their compounds, so one that has been made can seem unstable, most of all where that element is among its competing phases.", "r²SCAN can give a metal moments that are too large, or that the real one lacks, and can choose the wrong order."], "caution": "Some of these results are doubtful; see the notes after them.", "values": {"sites": {"Cr": {"Vzz_1e21_V_per_m2": 1.54, "asymmetry": 0.29, "isotope": "53Cr", "quadrupole_coupling_size_MHz": 5.59, "highest_NQR_line_MHz": 2.84}, "Pd1": {"Vzz_1e21_V_per_m2": -4.13, "asymmetry": 0.32, "isotope": "105Pd", "quadrupole_coupling_size_MHz": 65.9, "highest_NQR_line_MHz": 19.4}, "Pd2": {"Vzz_1e21_V_per_m2": -3.57, "asymmetry": 0.87, "isotope": "105Pd", "quadrupole_coupling_size_MHz": 57.0, "highest_NQR_line_MHz": 15.4}, "Cu": {"Vzz_1e21_V_per_m2": -1.44, "asymmetry": 0.71, "Vzz_axis": "along b", "isotope": "63Cu", "quadrupole_coupling_size_MHz": 7.67, "highest_NQR_line_MHz": 4.14}}}, "structure": {"cell": {"a": 3.918, "b": 11.21, "c": 11.745}, "sites": [["Cr", "8i", 0, 0, 0.3357], ["Pd", "8h", 0, 0.3403, 0], ["Pd", "16m", 0, 0.1596, 0.1662], ["Cu", "4a", 0, 0, 0]], "relaxed_in": "r²SCAN", "starting_structure": "a calculated one from the Alexandria database"}, "ground_state": {"method": "r²SCAN", "program": "our DFT code", "energy_above_hull_meV_per_atom": 10, "magnetic_order": "antiferromagnetic"}, "notes_on_the_results": {"notes": ["By Löwdin's projections, Cu's d orbitals hold 9.75 electrons, and dxy + dx²−y² − (dxz + dyz)/2 − dz² is +0.01, with z along the axis of Vzz. These counts move charge from anions to cations, so they compare only between sites with like neighbours, and to about 0.03 electron. A positive imbalance makes Vzz more positive, but uneven p orbitals, which aren't counted, often outweigh it.", "The gradient at Pd1 and Pd2 is what is left of large parts that cancel. In our repeats of gradients over 0.3 × 10²¹ V/m² that passed our other checks, our DFT code's and VASP's sizes differed by over a quarter at 3 of 36 sites of Pd and 12 of 55 of Pt.", "At Cr, Pd1 and Pd2, a coarser mesh of k-points may change the gradient by up to a quarter, or by 0.04 × 10²¹ V/m² where it is small.", "Where the asymmetry is near 1, Vzz's sign and axis say little."]}, "run_times": {"this_property": ["Our DFT code, r²SCAN single point with electric field gradients, 2 runs (18 atoms, spin-polarised): 39 s (324 k-points) and 69 s (704 k-points) on 16 vCPUs (AMD EPYC).", "Our DFT code, r²SCAN single point (18 atoms, 324 k-points, spin-polarised): 44 s on 16 vCPUs (AMD EPYC).", "Together these used 41 vCPU-minutes."]}}